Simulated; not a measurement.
{"material": "amorphous SiO₂/largely crystalline HfO₂ with an oxide layer of 50% Be and 50% In", "family": "dipole layers between amorphous silica and largely crystalline hafnia", "design": {"dopant": "Be", "codopant": "In", "share": 50}, "added_cations_1e14_per_cm2": {"Be": 3.63, "In": 3.63}, "method": "Learned potentials made this structure. NEP89 quenched the two films, and PET-MAD relaxed them, and then, with every mass set to 25 u, melted the middle of the stack at 5000 K, held it at 3200 K for 4.5 ps, cooled it to 1400 K in 9 ps and then to 100 K, and relaxed it. r²SCAN at 500 eV (PAW, Γ point, dipole correction) then relaxed it for up to 12 steps, towards 0.12 eV/Å. Atoms tagged 0 stayed where the potentials put them, and those tagged 2 moved as one body. The undoped stacks' and crystalline oxides' values were calculated beforehand in the DFT code, with the same PAW files. A threshold shift is the vacuum step of a blank, which is the same stack with a layer of HfO₂, less this stack's.", "check_against_measurements": "This method missed its check: for six elements, differences between mean shifts were 0.32 V off, where 0.25 was allowed and predicting no change gives 0.44. That supports a large change's direction, and not its size. The other quantities are unchecked. No measured shift was compared for Be. No measured shift was compared for In.", "limits": "There is no silicon channel, gate metal or fixed charge, and the layer was put at the interface by hand. The potentials have no explicit long-range electrostatics. PET-MAD's energies favour large dipoles more than r²SCAN's do, so it probably exaggerates differences between layers. The slab's free faces can set its gap. The melt's height is fixed by an assumed volume for each oxide, which the added thickness mostly repeats.", "note": "This is one small glass. Its step scatters from glass to glass by 0.6 to 1.2 V, depending on the layer, so only the mean of many is a prediction. A state's shares are as the DFT code divides it among the atoms, and another division would give other shares.", "zero_of_the_shifts": "The blank only adds HfO₂ to HfO₂, which should shift nothing, yet its vacuum step lies 0.26 ± 0.05 V from that of the stack with no layer, for an unknown cause. So the zero of these shifts is unsure by about that much, and those from the blank were mostly more negative than the measured ones. This layer's mean shift is negative from the blank and positive from the stack with no layer, so the calculation doesn't show which way it moves a threshold.", "threshold_shift_of_all_cells_V": {"mean": -0.078, "standard_error": 0.077, "cells": 125, "mean_from_the_stack_with_no_layer": 0.182}, "r2SCAN": {"vacuum_step_hafnia_less_silica_eV": 0.108, "slab_gap_eV": 2.071, "highest_filled_state_shares": {"O": 0.96, "Si": 0.0, "Hf": 0.02, "Be": 0.0, "In": 0.02}, "lowest_empty_state_shares": {"O": 0.46, "Si": 0.04, "Hf": 0.02, "Be": 0.0, "In": 0.48}, "threshold_shift_V": -1.106, "largest_force_left_eV_per_angstrom": 0.045, "dopants": {"Be": {"effective_coordination_number": 3.09, "oxygen_bond_angstrom": 1.566, "share_of_its_oxygens_on_Si": 0.5, "share_of_its_oxygens_on_Hf": 0.4}, "In": {"effective_coordination_number": 4.65, "oxygen_bond_angstrom": 2.113, "share_of_its_oxygens_on_Si": 0.16, "share_of_its_oxygens_on_Hf": 0.79}}, "Si_O_Si_bridges": 44, "oxygens_on_one_Si": 8, "O_O_bonds": 0}, "structure_from_the_learned_potentials": {"cell_angstrom": [10.5, 10.5, 29.0], "elements": "O O Si Si Si Si O Si O O O Si O O O O O O O O Si Si Si Si O O O O O O O Si O O O O O O Si O Si O O O Si Si Si Si O O Si Si Si O O O Si O O O O O O Si Si Si O O O O O O Hf O O O Hf O Hf O O Hf Hf O Hf O O O O Hf O Hf Hf O O O O O O O O O O O O O O O O Hf O O Hf Hf O Hf O O O O Hf Hf Hf O Hf Hf Hf Hf O O O O O O Hf O O O O Hf Hf O O Hf Be In Be O O O O Be In In O O O O O In O Be", "tags": "010000111110011101010010010000100010011011011011111011111011000100110000112111222221222122211122112221212111111212222112121212211211222112112121111111111111111111", "positions_angstrom": [[1.488, 1.186, 7.274], [3.846, 1.542, 10.202], [5.208, 3.607, 6.618], [2.001, 6.512, 8.839], [0.108, 1.765, 7.968], [2.524, 10.424, 7.048], [2.239, 2.679, 11.767], [7.014, 1.248, 14.113], [4.623, 3.299, 12.168], [3.925, 0.634, 12.63], [8.719, 2.726, 11.168], [10.142, 4.735, 8.268], [2.964, 9.984, 8.567], [9.226, 0.141, 10.463], [4.474, 9.557, 10.651], [9.062, 0.398, 19.909], [0.076, 7.246, 5.474], [9.486, 9.317, 12.753], [6.92, 10.474, 6.486], [7.248, 10.184, 13.68], [5.449, 0.636, 6.82], [6.545, 5.991, 6.76], [4.654, 4.956, 11.995], [3.738, 6.014, 6.483], [5.057, 3.62, 8.234], [6.554, 3.66, 10.308], [7.717, 6.801, 6.004], [5.443, 2.107, 6.141], [2.614, 6.814, 5.65], [1.752, 9.341, 6.116], [2.334, 7.18, 10.25], [5.653, 4.68, 9.298], [9.348, 0.839, 7.459], [1.266, 7.563, 7.843], [7.332, 9.018, 11.255], [9.539, 5.99, 7.448], [3.376, 6.123, 8.068], [2.61, 8.74, 12.475], [9.166, 4.278, 11.101], [9.103, 8.836, 6.589], [4.095, 9.516, 12.247], [0.511, 2.007, 9.596], [10.342, 3.314, 7.488], [8.056, 1.762, 15.191], [7.139, 2.366, 11.141], [9.23, 7.217, 6.404], [3.718, 2.022, 11.748], [7.878, 9.01, 12.808], [4.65, 5.298, 10.388], [9.17, 4.639, 9.544], [0.764, 2.331, 11.179], [4.172, 0.146, 9.446], [1.562, 7.956, 11.433], [0.229, 3.903, 11.641], [8.526, 5.35, 12.042], [0.774, 9.213, 10.81], [10.237, 10.165, 11.595], [7.96, 9.428, 8.684], [0.39, 1.056, 12.108], [6.862, 0.97, 10.356], [6.523, 4.466, 6.192], [3.907, 4.44, 6.055], [3.986, 0.092, 6.301], [7.751, 10.118, 10.139], [1.427, 7.761, 6.226], [8.323, 10.082, 7.257], [6.855, 2.1, 12.713], [3.356, 5.577, 12.658], [5.176, 6.732, 6.293], [1.083, 5.178, 8.879], [6.45, 5.825, 8.41], [5.37, 0.556, 8.44], [7.753, 2.032, 19.353], [7.431, 7.547, 13.382], [7.513, 4.25, 21.703], [9.158, 5.347, 19.946], [7.524, 9.488, 18.959], [8.87, 8.212, 19.814], [7.514, 8.031, 23.082], [0.518, 6.784, 21.501], [4.013, 4.256, 21.713], [5.764, 5.367, 21.987], [4.012, 8.034, 23.088], [1.694, 2.974, 19.146], [5.764, 0.123, 21.995], [0.513, 4.255, 21.713], [9.263, 1.485, 23.475], [5.793, 2.814, 19.67], [2.262, 1.49, 23.482], [4.013, 2.786, 23.106], [5.764, 1.487, 23.473], [0.521, 1.215, 19.278], [2.167, 9.56, 17.45], [2.134, 5.516, 19.906], [2.264, 9.182, 23.519], [2.263, 3.935, 23.526], [5.588, 1.258, 14.865], [4.129, 2.783, 17.709], [9.26, 3.93, 23.524], [0.516, 9.509, 21.703], [4.006, 1.537, 21.519], [1.096, 8.294, 16.079], [2.262, 6.74, 23.466], [2.415, 0.489, 19.883], [7.512, 1.532, 21.517], [9.628, 2.815, 19.154], [0.802, 4.464, 17.078], [7.85, 8.214, 17.472], [6.068, 8.05, 19.363], [2.581, 8.115, 14.719], [0.134, 6.548, 18.242], [4.001, 6.785, 21.502], [2.163, 3.028, 17.13], [0.515, 8.032, 23.087], [5.765, 9.178, 23.514], [2.263, 0.128, 22.0], [7.513, 9.505, 21.696], [3.964, 0.178, 17.592], [1.769, 6.126, 14.767], [4.012, 9.509, 21.703], [0.392, 6.346, 16.282], [0.513, 2.785, 23.107], [4.274, 1.364, 19.34], [9.264, 6.735, 23.454], [5.709, 4.227, 18.182], [9.263, 5.366, 21.986], [2.263, 5.372, 21.991], [7.608, 6.632, 19.322], [5.905, 0.254, 19.815], [5.766, 3.932, 23.525], [5.66, 6.713, 15.188], [1.436, 1.188, 17.302], [5.762, 6.738, 23.453], [0.515, 1.537, 21.52], [7.513, 2.783, 23.103], [9.283, 6.192, 15.295], [7.702, 0.676, 17.783], [9.262, 9.176, 23.512], [3.681, 7.915, 16.259], [0.448, 4.663, 19.191], [9.265, 0.122, 21.996], [2.716, 10.081, 15.183], [7.512, 6.779, 21.499], [3.904, 1.054, 15.72], [5.742, 7.257, 13.701], [7.528, 6.831, 16.022], [7.657, 1.802, 16.665], [4.404, 5.729, 17.521], [0.474, 9.761, 18.51], [4.872, 8.562, 13.284], [7.2, 3.008, 17.536], [7.408, 6.131, 12.615], [0.466, 8.015, 19.672], [4.122, 6.944, 19.339], [7.199, 5.566, 17.658], [5.891, 5.795, 12.676], [2.558, 8.231, 18.922], [2.836, 2.623, 15.295], [0.664, 6.966, 12.279], [1.426, 5.188, 12.937], [5.824, 5.472, 19.849], [4.6, 6.695, 16.341]]}, "structure_after_r2SCAN": {"cell_angstrom": [10.5, 10.5, 29.0], "elements": "O O Si Si Si Si O Si O O O Si O O O O O O O O Si Si Si Si O O O O O O O Si O O O O O O Si O Si O O O Si Si Si Si O O Si Si Si O O O Si O O O O O O Si Si Si O O O O O O Hf O O O Hf O Hf O O Hf Hf O Hf O O O O Hf O Hf Hf O O O O O O O O O O O O O O O O Hf O O Hf Hf O Hf O O O O Hf Hf Hf O Hf Hf Hf Hf O O O O O O Hf O O O O Hf Hf O O Hf Be In Be O O O O Be In In O O O O O In O Be", "tags": "010000111110011101010010010000100010011011011011111011111011000100110000112111222221222122211122112221212111111212222112121212211211222112112121111111111111111111", "positions_angstrom": [[1.488, 1.186, 7.274], [3.853, 1.556, 10.169], [5.208, 3.607, 6.618], [2.001, 6.512, 8.839], [0.108, 1.765, 7.968], [2.524, 10.424, 7.048], [2.186, 2.665, 11.69], [6.854, 1.255, 14.056], [4.541, 3.328, 12.132], [3.835, 0.643, 12.579], [8.665, 2.725, 11.195], [10.142, 4.735, 8.268], [2.964, 9.984, 8.567], [9.18, 0.164, 10.47], [4.445, 9.553, 10.631], [8.697, 0.45, 19.719], [0.076, 7.246, 5.474], [9.4, 9.308, 12.743], [6.92, 10.474, 6.486], [7.138, 10.204, 13.622], [5.449, 0.636, 6.82], [6.545, 5.991, 6.76], [4.57, 4.975, 11.953], [3.738, 6.014, 6.483], [5.057, 3.62, 8.234], [6.548, 3.678, 10.29], [7.717, 6.801, 6.004], [5.443, 2.107, 6.141], [2.614, 6.814, 5.65], [1.752, 9.341, 6.116], [2.334, 7.22, 10.222], [5.653, 4.68, 9.298], [9.348, 0.839, 7.459], [1.266, 7.563, 7.843], [7.278, 9.027, 11.218], [9.539, 5.99, 7.448], [3.376, 6.123, 8.068], [2.526, 8.76, 12.428], [9.12, 4.278, 11.103], [9.103, 8.836, 6.589], [4.016, 9.53, 12.21], [0.464, 1.988, 9.592], [10.342, 3.314, 7.488], [7.902, 1.83, 15.089], [7.09, 2.368, 11.115], [9.23, 7.217, 6.404], [3.666, 2.034, 11.708], [7.783, 9.017, 12.784], [4.609, 5.295, 10.341], [9.164, 4.612, 9.535], [0.699, 2.318, 11.178], [4.172, 0.146, 9.446], [1.501, 7.946, 11.395], [0.173, 3.887, 11.644], [8.46, 5.367, 12.005], [0.69, 9.201, 10.79], [10.175, 10.157, 11.601], [7.96, 9.428, 8.684], [0.339, 1.044, 12.114], [6.844, 0.99, 10.297], [6.523, 4.466, 6.192], [3.907, 4.44, 6.055], [3.986, 0.092, 6.301], [7.719, 10.129, 10.126], [1.427, 7.761, 6.226], [8.323, 10.082, 7.257], [6.703, 2.087, 12.647], [3.266, 5.617, 12.576], [5.176, 6.732, 6.293], [1.083, 5.178, 8.879], [6.45, 5.825, 8.41], [5.37, 0.556, 8.44], [7.392, 2.081, 19.188], [7.318, 7.559, 13.342], [7.151, 4.295, 21.51], [8.806, 5.395, 19.751], [7.171, 9.535, 18.764], [8.501, 8.261, 19.64], [7.151, 8.076, 22.889], [0.156, 6.829, 21.308], [3.651, 4.301, 21.52], [5.402, 5.412, 21.793], [3.649, 8.079, 22.895], [1.352, 3.02, 18.916], [5.401, 0.168, 21.802], [0.151, 4.3, 21.519], [8.901, 1.53, 23.282], [5.422, 2.874, 19.483], [1.9, 1.535, 23.289], [3.651, 2.831, 22.913], [5.401, 1.532, 23.279], [0.157, 1.266, 19.09], [1.86, 9.667, 17.344], [1.78, 5.559, 19.703], [1.901, 9.227, 23.326], [1.901, 3.98, 23.332], [5.423, 1.259, 14.802], [3.796, 2.776, 17.448], [8.897, 3.975, 23.331], [0.154, 9.554, 21.509], [3.643, 1.582, 21.326], [0.866, 8.375, 15.944], [1.9, 6.785, 23.273], [2.058, 0.527, 19.66], [7.15, 1.577, 21.324], [9.27, 2.861, 18.954], [0.475, 4.522, 16.87], [7.532, 8.265, 17.289], [5.704, 8.094, 19.147], [2.402, 8.206, 14.67], [-0.231, 6.603, 18.057], [3.639, 6.83, 21.309], [1.803, 3.062, 16.904], [0.153, 8.077, 22.894], [5.403, 9.223, 23.321], [1.901, 0.173, 21.807], [7.151, 9.55, 21.503], [3.672, 0.218, 17.461], [1.636, 6.184, 14.722], [3.649, 9.554, 21.509], [0.136, 6.425, 16.132], [0.151, 2.83, 22.914], [3.93, 1.421, 19.169], [8.902, 6.78, 23.261], [5.357, 4.27, 17.988], [8.901, 5.411, 21.793], [1.901, 5.417, 21.798], [7.256, 6.673, 19.151], [5.555, 0.316, 19.627], [5.404, 3.977, 23.332], [5.404, 6.697, 15.064], [1.085, 1.233, 17.09], [5.399, 6.783, 23.26], [0.153, 1.582, 21.327], [7.151, 2.828, 22.91], [9.044, 6.231, 15.128], [7.362, 0.721, 17.605], [8.9, 9.22, 23.319], [3.498, 8.001, 16.191], [0.098, 4.712, 18.996], [8.902, 0.167, 21.802], [2.543, 10.166, 15.061], [7.149, 6.824, 21.305], [3.697, 1.167, 15.63], [5.581, 7.249, 13.612], [7.287, 6.844, 15.875], [7.388, 1.857, 16.529], [4.036, 5.734, 17.338], [0.109, 9.828, 18.338], [4.813, 8.578, 13.2], [6.841, 3.046, 17.353], [7.336, 6.137, 12.596], [0.091, 8.074, 19.492], [3.762, 6.992, 19.149], [6.858, 5.6, 17.483], [5.82, 5.8, 12.61], [2.18, 8.277, 18.768], [2.561, 2.673, 15.081], [0.604, 6.915, 12.183], [1.361, 5.169, 12.96], [5.468, 5.516, 19.656], [4.349, 6.729, 16.211]]}, "run_times": ["melt and quench of 2 cells with the learned potential PET-MAD, 64 runs (162 atoms): 2,107 to 5,176 s each on 4 vCPUs (AMD EPYC, Intel Xeon).", "r²SCAN relaxation, 128 runs (162 atoms): 114 to 849 s each on 16 vCPUs (AMD EPYC, Intel Xeon).", "HSE06 single point, 4 runs (162 atoms): 663 to 802 s each on 16 vCPUs (Intel Xeon)."]}